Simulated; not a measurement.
{"formula": "BaRuO3", "space_group": "P3m1", "property": "dielectric response", "method": {"name": "r²SCAN finite displacements for the vibrations and the Born charges, by forces and Berry phases, and PBEsol+U (U = 3.5 eV on Ru) perturbation theory for the electronic permittivity, at 0 K, in its magnetic order and averaged over that order's domains", "program": "dft", "known_error": "In our tests on magnetic insulators, nearly all with a U, PBEsol's electronic permittivity on its own structures was typically 17% above the measured one (17 crystals, whose mean errors ran from 5 to 40%), and in CrN, where it stood in as it does here, both permittivities were about 35% above those of one measured film, but no tested crystal had a moment on a 4d or 5d metal."}, "notes": ["The indices and the reflectance, at normal incidence, hold well below the gap and above the vibrations, and the polarisability is by Clausius and Mossotti's relation. A single permittivity is a mean over directions, and the single index and the reflectance follow from the mean electronic permittivity. The principal indices are listed lowest first, and the birefringence is their spread.", "Tensors have x along a and y in the plane of a and b, and a Born tensor is that of the atom at its site's listed position, with a row for each direction of the field. An element's sites are numbered in the structure's order.", "The listed frequencies are harmonic, at Γ and transverse, with each degenerate set given once. Stability away from Γ wasn't calculated.", "The remaining notes are on the crystal's structure and ground state.", "r²SCAN can choose the wrong magnetic order, or give one to a crystal that really has none."], "caution": "Some of these results are doubtful; see the notes after them.", "values": {"static_permittivity": 29.5, "electronic_permittivity": 9.05, "ionic_permittivity": 20.4, "refractive_index": 3.01, "principal_refractive_indices": [2.228, 2.228, 4.148], "birefringence": 1.92, "reflectance_below_the_gap": 0.251, "electronic_polarisability_Å3_per_formula_unit": 12.7, "static_permittivity_tensor": [[14.1, 0, 0], [0, 14.1, 0], [0, 0, 60.1]], "electronic_permittivity_tensor": [[4.96, 0, 0], [0, 4.96, 0], [0, 0, 17.2]], "born_charges_e": [{"site": "Ba1", "mean": 3.11, "tensor": [[3.28, 0, 0], [0, 3.28, 0], [0, 0, 2.79]]}, {"site": "Ba2", "mean": 2.96, "tensor": [[3.16, 0, 0], [0, 3.16, 0], [0, 0, 2.58]]}, {"site": "Ru1", "mean": 3.27, "tensor": [[1.68, 0, 0], [0, 1.68, 0], [0, 0, 6.44]]}, {"site": "Ru2", "mean": 3.49, "tensor": [[1.76, 0, 0], [0, 1.76, 0], [0, 0, 6.97]]}, {"site": "O1", "mean": -3.26, "tensor": [[-1.84, 0.36, -0.11], [0.36, -1.42, 0.07], [-0.08, 0.05, -6.51]]}, {"site": "O2", "mean": -1.02, "tensor": [[-1.93, 0.46, 0.14], [0.46, -1.39, -0.08], [0.08, -0.04, 0.26]]}], "infrared_active_frequencies_cm-1": [55, 79, 104, 114, 211, 224, 242, 366, 393, 398, 407, 439, 515, 618, 626, 667], "permittivity_that_each_adds": [6.97, 0.03, 0.32, 5.02, 0.0, 0.01, 0.05, 7.28, 0.19, 0.03, 0.0, 0.01, 0.13, 0.0, 0.41, 0.0], "other_optical_frequencies_cm-1": [100, 286], "highest_polar_longitudinal_frequency_cm-1": 669}, "measured": ["Measured on BaRuO3 (9-layer polytype, R-3m): highest zone-centre phonon 625 cm⁻¹ (single crystal, 300 K, Raman scattering)."], "structure": {"cell": {"a": 5.76, "c": 5.094}, "sites": [["Ba", "1a", 0, 0, 0], ["Ba", "1b", "1/3", "2/3", 0.4937], ["Ru", "1c", "2/3", "1/3", 0.1703], ["Ru", "1c", "2/3", "1/3", 0.6968], ["O", "3d", 0.5068, 0.4932, 0.9312], ["O", "3d", 0.8151, 0.1849, 0.4317]], "relaxed_in": "r²SCAN", "starting_structure": "a calculated one from the Alexandria database"}, "ground_state": {"method": "r²SCAN", "program": "dft", "energy_above_hull_meV_per_atom": 27, "magnetic_order": "antiferromagnetic", "kind_of_order_is_decided_in_this_method": false}, "notes_on_the_results": {"notes": ["Perturbation theory here doesn't take r²SCAN with spin, so the electronic permittivity is PBEsol+U's, on the same structure. HSE06 gave no electronic permittivity. The electrons, or their response, did not reach self-consistency. So PBEsol stood in for HSE06, with a U of 3.5 eV on Ru. In our tests PBEsol+U's value was 8 to 34% above HSE06's in seven magnets, and 81% in one with a narrow gap, so it doesn't compare well with another crystal's in HSE06.", "Of the 20.4 that the ions add to the mean permittivity, 7.28 comes from the vibration at 366 cm⁻¹ (kinetic energy 85% O and 15% Ru), 6.97 from that at 55 cm⁻¹ (53% Ba, 32% Ru and 15% O) and 5.02 from that at 114 cm⁻¹ (54% Ba, 31% Ru and 15% O). The polar vibrations' mean frequency, weighted by what each adds and taken over inverse squares, is 86 cm⁻¹.", "The lowest optical vibration's kinetic energy is 53% Ba, 32% Ru and 15% O, and the highest one's 99% O.", "In this method a strain lowers the structure's energy, so it is mechanically unstable, and these values are for it undistorted.", "With so narrow a gap the electronic permittivity can be far off.", "Whether it has a gap depends on its magnetic state, since it is a metal in at least one other that was tried.", "For comparison, the crystal was relaxed again and calculated wholly in PBEsol, with a U of 3.5 eV on Ru. Its volume there is 1.9% smaller, and its space group is Cm. Its gap on the k-mesh is then 0.70 eV. That gives a mean electronic permittivity of 7.50 and a static one of 20.7, with the lowest vibration at 57 cm⁻¹. That relaxation, and any run in PBEsol with phonons or Berry phases, count in this record's times, but not in its values.", "The remaining notes are on the crystal's structure and ground state.", "The crystal lies 27 meV per atom above another structure of this formula, one from the Materials Project in space group P6_3/mmc.", "The magnetic order is undecided, since the states that were compared may fill their orbitals differently.", "Without a U, the gap in r²SCAN of a compound with moments on an open d shell can be several times too narrow.", "The ground state leaves out spin–orbit coupling, which is strong on Ru, and can change or remove the moments, and with them the order and any gap."]}, "run_times": {"this_property": ["r²SCAN finite-difference Γ-point phonons with their ground state (20 atoms, 144 k-points, spin-polarised): 12 min on 16 vCPUs (AMD EPYC).", "r²SCAN single point with Berry-phase polarisation, 37 runs (20 atoms, 7×7×7 k-mesh, spin-polarised): 30 s to 2.2 min each on 16 vCPUs, summing to 48 min.", "HSE06 single point (20 atoms, 36 k-points, spin-polarised): 48 s on 16 vCPUs (AMD EPYC).", "HSE06 DFPT permittivity and Born charges with their ground state, stopped by an error, 2 runs (20 atoms, 36 k-points, spin-polarised): 10 to 12 min each on 32 vCPUs (AMD EPYC).", "PBEsol+U single point, 8 runs (20 atoms, spin-polarised): from 20 s (24 k-points, light settings) to 57 s (36 k-points) on 4 vCPUs (Intel Xeon), summing to 4.9 min.", "PBEsol+U single point, 3 runs (20 atoms, spin-polarised): from 20 s (168 k-points) to 62 s (192 k-points) on 16 vCPUs, summing to 2.1 min.", "PBEsol+U search for the lowest filling of the orbitals, 4 runs (20 atoms, 12 k-points, spin-polarised, light settings): 18 s to 8.8 min each on 4 vCPUs (Intel Xeon), summing to 12 min.", "PBEsol+U single point with band energies, 6 runs (20 atoms, spin-polarised): from 23 s (144 k-points, bands at 15 k-points) to 89 s (168 k-points, bands at 267 k-points) on 16 vCPUs, summing to 4.2 min.", "PBEsol+U DFPT permittivity and Born charges with their ground state (20 atoms, 96 k-points, 384-point k-mesh for the field's response in a reduced basis, spin-polarised): 14 min on 32 vCPUs (Intel Xeon).", "PBEsol+U relaxation, 3 runs (20 atoms, spin-polarised): from 25 s (75 k-points, 8 steps) to 43 s (60 k-points, 12 steps) on 16 vCPUs, summing to 95 s.", "PBEsol+U DFPT Γ-point phonons, permittivity and Born charges with their ground state (20 atoms, 168 k-points, further k-points of its own for the field's response, spin-polarised): 7.8 min on 16 vCPUs (AMD EPYC).", "Together these used 41 vCPU-hours."]}}